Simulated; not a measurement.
{"formula": "Y4Ni3Pt", "space_group": "Pmm2", "property": "electric field gradients and quadrupole couplings", "method": {"name": "r²SCAN", "program": "our DFT code", "known_error": "These runs use's own PAW data, which differ from the ground state's."}, "notes": ["The gradients are for atoms at rest. Vzz is the tensor's principal value of largest size. A coupling is the size of eQVzz/h, for the isotope's tabulated quadrupole moment Q (Stone, IAEA, INDC(NDS)-0833, 2021). A site's number counts its element's sites in the structure's order.", "Spin–orbit coupling is left out, which can move the gradients at and beside Pt. In our tests it moved some heavy elements' by next to nothing, and Bi's in Bi₂Se₃ by over half.", "We haven't compared a gradient at Pt with measurement, so the known error doesn't cover it."], "caution": "Some of these results are doubtful; see the notes after them.", "structure": {"cell": {"a": 3.825, "b": 4.191, "c": 10.311}, "sites": [["Y", "1a", 0, 0, 0], ["Y", "1b", 0, 0.5, 0.2872], ["Y", "1c", 0.5, 0, 0.5037], ["Y", "1d", 0.5, 0.5, 0.7777], ["Ni", "1a", 0, 0, 0.708], ["Ni", "1b", 0, 0.5, 0.5751], ["Ni", "1c", 0.5, 0, 0.2231], ["Pt", "1d", 0.5, 0.5, 0.0658]], "relaxed_in": "r²SCAN", "starting_structure": "a calculated one from the Alexandria database"}, "values": {"sites": {"Y1": {"Vzz_1e21_V_per_m2": 4.39, "asymmetry": 0.39}, "Y2": {"Vzz_1e21_V_per_m2": -2.17, "asymmetry": 0.24}, "Y3": {"Vzz_1e21_V_per_m2": -1.92, "asymmetry": 0.27}, "Y4": {"Vzz_1e21_V_per_m2": 1.64, "asymmetry": 0.51}, "Ni1": {"Vzz_1e21_V_per_m2": -2.87, "asymmetry": 0.79, "isotope": "61Ni", "quadrupole_coupling_size_MHz": 11.3, "highest_NQR_line_MHz": 6.19}, "Ni2": {"Vzz_1e21_V_per_m2": -2.94, "asymmetry": 0.57, "isotope": "61Ni", "quadrupole_coupling_size_MHz": 11.5, "highest_NQR_line_MHz": 6.06}, "Ni3": {"Vzz_1e21_V_per_m2": 2.26, "asymmetry": 0.98, "isotope": "61Ni", "quadrupole_coupling_size_MHz": 8.86, "highest_NQR_line_MHz": 5.08}, "Pt": {"Vzz_1e21_V_per_m2": 17.6, "asymmetry": 0.21, "Vzz_axis": "along a"}}}, "ground_state": {"method": "r²SCAN", "program": "our DFT code", "energy_above_hull_meV_per_atom": 5, "magnetic_order": "none"}, "notes_on_the_results": {"notes": ["By Löwdin's projections in our DFT code, Pt's d orbitals hold 9.06 electrons, and dxy + dx²−y² − (dxz + dyz)/2 − dz² is −0.03, with z along the axis of Vzz. These counts move charge from anions to cations, so they compare only between sites with like neighbours, and to about 0.03 electron. A positive imbalance makes Vzz more positive, but uneven p orbitals, which aren't counted, often outweigh it.", "The gradient at Pt is what is left of large parts that cancel.", "The gradient at Ni1, Ni2 and Ni3 is less sure than the known error says. In our repeats of gradients over 0.3 × 10²¹ V/m² that passed our other checks, our DFT code's and VASP's sizes differed by over a quarter at 17 of 48 sites of Ni, against 4% of the sites of most other elements.", "At Y1, Y2, Y3, Y4, Ni1, Ni2 and Ni3, a coarser mesh of k-points may change the gradient by up to a quarter, or by 0.04 × 10²¹ V/m² where it is small.", "Where the asymmetry is near 1, Vzz's sign and axis say little."]}, "run_times": {"this_property": ["Our DFT code, r²SCAN single point with electric field gradients (8 atoms, 2,400 k-points): 3.3 min on 4 vCPUs (Intel Xeon).", "Our DFT code, r²SCAN single point with electric field gradients on a coarser k-mesh as a check (8 atoms, 1,170 k-points): 2.9 min on 4 vCPUs (Intel Xeon).", "Our DFT code, r²SCAN single point (8 atoms, 528 k-points): 64 s on 4 vCPUs (AMD EPYC).", "Together these used 29 vCPU-minutes."]}}